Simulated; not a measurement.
{"formula": "IrSbSe4", "space_group": "C2/m", "property": "dielectric response", "method": {"name": "r²SCAN perturbation theory for the field, and r²SCAN+rVV10 finite displacements for the vibrations, at 0 K", "program": "dft", "known_error": "In our tests against measurements, in r²SCAN, electronic permittivities over 5, in transition metals' compounds, were typically 16% too high (12 crystals), and static ones under 20 in those compounds were 13% off (10, mostly measured at room temperature)."}, "notes": ["In our tests on crystals that have gaps under 1.5 eV and no Pb or Bi, the electronic permittivity was up to 40% off.", "The indices and the reflectance, at normal incidence, hold well below the gap and above the vibrations, and the polarisability is by Clausius and Mossotti's relation. A single permittivity is a mean over directions, and the single index and the reflectance follow from the mean electronic permittivity. The principal indices are listed lowest first, and the birefringence is their spread.", "Tensors have x along a and y in the plane of a and b, and a Born tensor is that of the atom at its site's listed position, with a row for each direction of the field. An element's sites are numbered in the structure's order.", "The listed frequencies are harmonic, at Γ and transverse, with each degenerate set given once. Stability away from Γ wasn't calculated.", "The values leave out spin–orbit coupling.", "The remaining notes are on the crystal's structure and ground state.", "Without spin–orbit coupling, a narrow gap in r²SCAN+rVV10 of a compound of Sb, Te, Hg or Tl can be too wide as well as too narrow."], "caution": "Some of these results are doubtful; see the notes after them.", "values": {"static_permittivity": 17.7, "electronic_permittivity": 13.4, "ionic_permittivity": 4.35, "refractive_index": 3.65, "principal_refractive_indices": [3.114, 3.804, 3.986], "birefringence": 0.873, "reflectance_below_the_gap": 0.325, "electronic_polarisability_Å3_per_formula_unit": 27.5, "static_permittivity_tensor": [[12.0, 0, -3.6], [0, 23.5, 0], [-3.6, 0, 17.6]], "electronic_permittivity_tensor": [[11.2, 0, -2.7], [0, 14.5, 0], [-2.7, 0, 14.4]], "born_charges_e": [{"site": "Ir", "mean": -0.89, "tensor": [[-0.43, 0, 1.05], [0, 0.34, 0], [1.18, 0, -2.58]]}, {"site": "Sb", "mean": 4.29, "tensor": [[1.55, 0, -1.05], [0, 5.97, 0], [-0.62, 0, 5.34]]}, {"site": "Se1", "mean": -1.29, "tensor": [[-0.77, 0, 0.19], [0, -1.91, 0], [0.17, 0, -1.18]]}, {"site": "Se2", "mean": -0.41, "tensor": [[0.21, 0, -0.19], [0, -1.24, 0], [-0.45, 0, -0.2]]}], "infrared_active_frequencies_cm-1": [84, 93, 149, 162, 186, 202, 209, 232, 242], "permittivity_that_each_adds": [0.11, 1.78, 0.67, 1.15, 0.13, 0.08, 0.06, 0.36, 0.01], "other_optical_frequencies_cm-1": [158, 166, 175, 188, 197, 216], "highest_polar_longitudinal_frequency_cm-1": 243}, "structure": {"cell": {"a": 13.192, "b": 3.764, "c": 6.516, "beta": 117.69}, "sites": [["Ir", "2a", 0, 0, 0], ["Sb", "2d", 0, 0.5, 0.5], ["Se", "4i", 0.1271, 0, 0.8128], ["Se", "4i", 0.3846, 0, 0.742]], "relaxed_in": "r²SCAN+rVV10", "starting_structure": "a calculated one from the Alexandria database"}, "ground_state": {"method": "r²SCAN+rVV10", "program": "dft", "energy_above_hull_meV_per_atom": 0, "magnetic_order": "none"}, "notes_on_the_results": {"notes": ["Light that passes straight through the layers has indices of 3.804 and 3.985, which differ by 0.181. The least direct gap is only 0.88 eV in r²SCAN+rVV10, whose gaps are usually too narrow, so the electronic permittivity and the figures that grow with it may be too large. In our tests r²SCAN's ε∞ was 7% above measurement in GaAs, but 29% in Cu₂O, whose band edge has d states.", "For a field straight across the layers the static permittivity is 10.2. Of the 4.35 that the ions add to the mean permittivity, 1.78 comes from the vibration at 93 cm⁻¹ (kinetic energy 50% Sb, 32% Se and 18% Ir), 1.15 from that at 162 cm⁻¹ (67% Se and 31% Sb) and 0.67 from that at 149 cm⁻¹ (60% Se and 38% Sb). The lowest vibration that adds 0.1 or more is at 84 cm⁻¹ (48% Se, 30% Sb and 22% Ir), and adds 0.11. The polar vibrations' mean frequency, weighted by what each adds and taken over inverse squares, is 118 cm⁻¹.", "The lowest optical vibration's kinetic energy is 48% Se, 30% Sb and 22% Ir, and the highest one's 56% Se, 26% Sb and 18% Ir.", "The structure's symmetry forbids piezoelectricity."]}, "run_times": {"this_property": ["r²SCAN+rVV10 finite-difference Γ-point phonons with their ground state (6 atoms, 160 k-points): 42 s on 16 vCPUs (AMD EPYC).", "r²SCAN DFPT permittivity and Born charges with their ground state (6 atoms, 160 k-points, 640-point k-mesh for the density and further k-points of its own for the field's response): 78 s on 16 vCPUs (AMD EPYC).", "Together these used 32 vCPU-minutes."]}}